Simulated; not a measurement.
{"formula": "LiCaPO4", "space_group": "P31c", "property": "Pockels effect", "method": {"name": "r²SCAN perturbation theory for χ⁽²⁾, the Raman tensors, the Born charges and the vibrations at Γ, in a clamped cell at 0 K and at low optical frequency", "program": "The DFT code, with our own scripts for combining those by Veithen, Gonze and Ghosez's formula", "known_error": "The error of these figures isn't known, since our tests against measurement counted no such run."}, "notes": ["The remaining notes are on the crystal's structure and ground state.", "The gap in r²SCAN is typically 20 to 30% too narrow, by our tests."], "structure": {"cell": {"a": 7.493, "c": 9.98}, "sites": [["Li", "6c", 0.0415, 0.234, 0], ["Ca", "6c", 0.0157, 0.533, 0.2226], ["P", "2a", 0, 0, 0.245], ["P", "2b", "1/3", "2/3", 0.5002], ["P", "2b", "1/3", "2/3", 0.9287], ["O", "2a", 0, 0, 0.3998], ["O", "2b", "1/3", "2/3", 0.0829], ["O", "2b", "1/3", "2/3", 0.3452], ["O", "6c", 0.1036, 0.8786, 0.1917], ["O", "6c", 0.1646, 0.4589, 0.5543], ["O", "6c", 0.2144, 0.4464, 0.8718]], "relaxed_in": "r²SCAN", "starting_structure": "a measured one from the Crystallography Open Database"}, "values": {"largest_r_pm_per_V": null, "largest_n3r_pm_per_V": null, "largest_n3r_over_the_permittivity_along_the_field_pm_per_V": null}, "ground_state": {"method": "r²SCAN", "program": "dft", "energy_above_hull_meV_per_atom": 4, "magnetic_order": "none"}, "notes_on_the_results": {"notes": ["This run failed a check, so its figures are only in these notes, as calculated, and aren't given as values. The clamped permittivity, which follows the same vibrations, rests on a polar vibration so soft, at 41 cm⁻¹, that a small error in the forces would change it by more than a fifth. That vibration's kinetic energy is 83% O and 16% Ca. The polar vibrations' springs are so weak, above all that of the one at 41 cm⁻¹, that an error of 0.06 eV/Å² in the force constants could change the result by more than a quarter.", "The electrons' response keeps r²SCAN's own gap, which is about 5.8 eV on its k-mesh, though a mesh can miss the band edges. The cell is clamped, as above its acoustic resonances, so the part that a piezoelectric strain adds is left out.", "r in pm/V, with its electrons' and its ions' parts in brackets, and x along a and z along c: r₁₃ = +3.34 (0.00, +3.34), r₃₃ = −0.87 (+0.02, −0.89), r₁₁ = −0.74 (−0.37, −0.37), r₅₁ = −0.05 (0.00, −0.04), and symmetry gives the rest.", "The largest coefficient for any polarisation of the light and direction of the field is 3.42 pm/V, for light polarised along a and a field at θ = 12° from z and φ = 180° from x. The clamped permittivity along that field is 19.7.", "Of that coefficient, taken as positive, the electrons give +0.08 pm/V and the ions +3.34. The ions' largest part comes from the vibration at 41 cm⁻¹ (+3.37 pm/V, with its kinetic energy 83% on O and 16% on Ca). With the force constants stiffer by an assumed error of 0.06 eV/Å², the largest r would be about 2.23 pm/V. With them as much softer, it could change far more.", "The electrons' refractive index n at low frequency is 1.632 for light polarised across c and 1.637 along it. A field E changes the refractive index n by −n³rE/2.", "The product n³r reaches 14.9 pm/V, for about the same light and field as r.", "The ratio of n³r to the clamped permittivity along the field reaches 0.87 pm/V, for light polarised along a and a field at θ = 52° from z and φ = 180° from x. There n is 1.632, the clamped permittivity is 13.2, and r is 2.64 pm/V, of which the electrons give +0.29 pm/V and the ions +2.35. The ions' largest part comes from the vibration at 41 cm⁻¹ (+2.13 pm/V, with its kinetic energy 83% on O and 16% on Ca). With the force constants stiffer by an assumed error of 0.06 eV/Å², the r in the largest n³r over the permittivity would be about 1.90 pm/V. With them as much softer, it could change far more."]}, "run_times": {"this_property": ["r²SCAN DFPT Raman tensors and χ⁽²⁾ with their ground state (42 atoms, 18 k-points, further k-points of its own for the field's response): 4.0 min on 16 vCPUs (Intel Xeon).", "r²SCAN DFPT Γ-point phonons, permittivity and Born charges with their ground state (42 atoms, 3×3×3 k-mesh, further k-points of its own for the field's response): 3.9 min on 16 vCPUs (Intel Xeon).", "Together these used 2.1 vCPU-hours."]}}